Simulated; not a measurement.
{"formula": "HfTiO4", "space_group": "P-1", "property": "point defect", "of": {"defect": "Ti on Hf's site"}, "method": {"name": "HSE06 supercell at one k-point, with the atoms relaxed from where r²SCAN left them after a search in PBEsol, and corrected for its size, with r²SCAN's changes of energy in a larger supercell of 192 atoms", "program": "VASP 6.6.1, with our DFT code for the band gap and the permittivities, and pydefect 0.10.1 for the correction", "known_error": "This sort of defect wasn't checked systematically, but donors' levels deeper than 0.1 eV were 0.3 eV from measured ones on average, and anion vacancies' 0.5 eV; those tests had no larger supercell and no relaxation in the hybrid."}, "notes": ["Charges from +4 to −2 were calculated, in a supercell of 96 atoms whose images lie 10.7 Å apart. There, at one mean-value k-point, away from Γ, VASP relaxed 71 defect structures with PBEsol, and then, with r²SCAN, the best at each charge that the defect held. A relaxation stops, often at its first step in the second functional, once it is predicted to gain under 4 meV more in the first or 8 meV in the second, and that gain is counted. One that runs out of steps may have up to 50 meV left. The size correction (after Kumagai and Oba) uses a static permittivity of 18 to 30 by axis.", "Where Ti has a partly filled d or f shell, its levels are less sure, since its starting structures and spins come from semilocal functionals, and a hybrid too can misplace such a shell.", "Each charge's spin was chosen at a k-point that splits degenerate levels, and in PBEsol unless another came close there, so a higher one may be the true one. An electron that might trap itself beside it wasn't sought. This Ti has no valence electron left to give once the defect's charge is 0, so at +2 the further holes are on the host's atoms. Only the nearest neighbours are listed, so longer bonds may be left out.", "The remaining notes are on the crystal's structure and ground state.", "In a wide-gap oxide of Ti, V, Nb, Ta, Mo or W, the gap in r²SCAN is typically 0 to 15% below the measured edge of absorption, by our tests."], "caution": "Some of these results are doubtful; see the notes after them.", "values": {"host_band_gap_eV": 4.95, "stable_charges": null, "transition_levels": [{"charges": "+3/+2", "above_valence_band_eV": 0.59, "below_conduction_band_eV": 4.37}, {"charges": "+2/0", "above_valence_band_eV": 1.13, "below_conduction_band_eV": 3.82}, {"charges": "0/-1", "above_valence_band_eV": 3.68, "below_conduction_band_eV": 1.28}, {"charges": "-1/-2", "above_valence_band_eV": null, "below_conduction_band_eV": null}]}, "structure": {"cell": {"a": 4.88, "b": 5.021, "c": 5.354, "alpha": 94.65, "beta": 92.22, "gamma": 94.22}, "sites": [["Hf", "2i", 0.0248, 0.2801, 0.2184], ["Ti", "2i", 0.473, 0.2427, 0.6911], ["O", "2i", 0.218, 0.0831, 0.8826], ["O", "2i", 0.2474, 0.5915, 0.0779], ["O", "2i", 0.2557, 0.524, 0.5628], ["O", "2i", 0.291, 0.0434, 0.3849]], "relaxed_in": "r²SCAN", "starting_structure": "an ordered model of a disordered alloy, made by putting other elements into a structure from the Materials Project or the Crystallography Open Database and relaxing it with the learned potential PET-OMat"}, "ground_state": {"method": "r²SCAN", "program": "our DFT code", "energy_above_hull_meV_per_atom": 16, "magnetic_order": "none"}, "notes_on_the_results": {"notes": ["VASP then relaxed the perfect cell and seven of the defect's structures in HSE06, on the same lattice. The perfect cell's atoms moved by up to 0.02 Å, which gained 0.07 eV, and the defect's structures were given the same moves beforehand. The valence-band top is the perfect cell's highest level, moved by r²SCAN's step from its k-point to the true top. The gap of 4.95 eV is HSE06's by our DFT code on r²SCAN's structure, plus the 0.04 eV by which relaxing widened it at the cell's k-point. These values leave out spin–orbit coupling, which hardly changes the ground state's gap.", "The study in r²SCAN has these doubts. At a charge of −2, but for the move of the conduction-band bottom to HSE06's, electrons are bound hardly more deeply than in the perfect crystal, if at all, and may lie on the host. So that charge isn't counted. Whether a charge more negative than −1 is stable isn't known, since that turns on an energy that this method can't give. The hybrid started only from its structures, so a level beside a charge of −2 isn't settled here either.", "With r²SCAN, VASP also relaxed the states that are stable or nearly so in a larger supercell, of 192 atoms whose images lie 13.5 Å apart, and corrected them likewise. That changed their energies by +0.22 eV at +3, +0.11 eV at +2, +0.02 eV at +1, −0.01 eV at 0 and 0.00 eV at −1. HSE06 wasn't run in that cell, and its energies at those charges are given the same changes. A still larger cell might move a level by up to as much again, either way.", "Not every state passed its checks in the larger supercell: at a charge of −2, a carrier that was held in the first cell didn't stay localised there. So that cell gives no settled energy at a charge of −2. Any figure for that charge is only rough, and takes its change from the nearest states that passed, as 0.00 eV at −2. That leaves the list of stable charges and the level (−1/−2) unsettled.", "At so high a charge as +3, a cell of twice the volume isn't known to be more accurate than the first, so what rests on its change there is less sure.", "As the Fermi level rises through the gap, the defect's charge seems to go from +3 to +2, then 0, then −1, then −2. (+3/+2) lies 0.59 eV above the valence-band top and 4.37 eV below the conduction-band bottom. (+2/0) lies 1.13 eV above the valence-band top and 3.82 eV below the conduction-band bottom. It takes more than one electron at once (negative U), and there the charge +1 lies 0.43 eV higher. (0/−1) lies 3.68 eV above the valence-band top and 1.28 eV below the conduction-band bottom. (−1/−2) isn't settled, and came out 4.26 eV above the valence-band top and 0.70 eV below the conduction-band bottom.", "At a charge of 0, it has 6 O at 1.91 to 2.23 Å, where Hf had 7 O at 2.04 to 2.33 Å (of which 1 O is now 2.68 Å away). At a charge of −1, with one unpaired electron and 91% of the atoms' spin on one Ti, it has 6 O at 2.02 to 2.21 Å, where Hf had 7 O at 2.04 to 2.33 Å (of which 1 O is now 2.68 Å away). At a charge of −2, with two unpaired electrons and 92% of the atoms' spin on two Ti, it has 6 O at 2.02 to 2.24 Å, where Hf had 7 O at 2.04 to 2.33 Å (of which 1 O is now 2.65 Å away). At a charge of +2, it has 6 O at 1.90 to 2.08 Å, where Hf had 7 O at 2.04 to 2.33 Å (of which 1 O is now 2.78 Å away), and lies 0.4 Å off the site, and one O atom has moved 1.1 Å off its site, and two O have formed a bond of 1.47 Å. At a charge of +3, with one unpaired electron and 88% of the atoms' spin on two O, it has 6 O at 1.82 to 2.25 Å, where Hf had 7 O at 2.04 to 2.33 Å (of which 1 O is now 2.93 Å away), and lies 0.6 Å off the site, and one O atom has moved 1.1 Å off its site, and two O have formed a bond of 1.33 Å.", "At a charge of +4 the run of a structure that isn't among the stable ones in r²SCAN didn't finish soundly, and is left out.", "The defect's own relaxation in HSE06 gained 0.10 eV at +3, 0.05 eV at +2, 0.03 eV at +1, 0.01 eV at 0, 0.12 eV at −1 and 0.61 eV at −2.", "The following capture's numbers are only for information, and aren't settled, since one of its two states isn't counted as stable. At a charge of +2 the defect can capture an electron from the conduction-band bottom, which frees 3.39 eV. The atoms then move, by 5.0 amu^½ Å in mass-weighted distance, and give 2.65 eV to phonons, so the emission peaks at 0.74 eV. Of that relaxation, 0.24 eV is the correction for the cell's size, mostly for the ions' polarisation beyond it. The motion and its forces are only those within the cell. By the forces that set off that motion, the phonons' mean energy is 37 meV, and so the Huang–Rhys factor is 72. That makes the band 0.73 eV wide at half its height in the cold, and 0.94 eV at 300 K. The two states' parabolas cross 0.05 eV up, which is the classical barrier to capture without light. Any error in HSE06's gap passes into these energies. This capture is at the level (+2/+1), 1.56 eV above the valence-band top and 3.39 eV below the conduction-band bottom. That isn't among the levels above, since the state at a charge of +1 seems to miss being stable by 0.43 eV (which isn't settled) where it comes nearest. In that state, with one unpaired electron and 63% of the atoms' spin on one O, it has 6 O at 1.93 to 2.13 Å, where Hf had 7 O at 2.04 to 2.33 Å (of which 1 O is now 2.84 Å away).", "In the study in r²SCAN, but for the move of the valence-band top to HSE06's, the last hole at a charge of +3 and +2 is bound hardly more deeply, if at all, than one that traps itself in the perfect crystal, which gains 0.48 eV with its self-interaction avoided. So it may belong or pass to the host, and those charges may not be stable. In the study in r²SCAN, the last electron at a charge of −2 is bound hardly more deeply, if at all, than one that traps itself in the perfect crystal, which gains 0.62 eV with its self-interaction avoided. So it may belong or pass to the host, and that charge may not be stable. In such a compound of Ti, HSE06's gap may be too wide as well as too narrow, and the levels' depths err with it."]}, "run_times": {"this_property": ["Our DFT code, r²SCAN single point (12 atoms, 80 k-points): 9 s on 4 vCPUs (Intel Xeon 6975P-C).", "Our DFT code, HSE06 single point with band energies (12 atoms, 48 k-points, bands at 8 k-points): 93 s on 16 vCPUs (AMD EPYC).", "Our DFT code, r²SCAN single point with band energies (12 atoms, 160 k-points, bands at 4 k-points): 17 s on 4 vCPUs (Intel Xeon 6975P-C).", "Our DFT code, r²SCAN DFPT Γ-point phonons, permittivity and Born charges with their ground state (12 atoms, 80 k-points, further k-points of its own for the field's response): 1.7 min on 4 vCPUs (Intel Xeon Platinum 8488C).", "pydefect, finite-size charge corrections, 92 runs: 2 to 6 s each on 4 vCPUs, summing to 3.6 min.", "Its runs, timed or not, include those on the perfect crystal, and the semilocal search for the defect's structures."]}}